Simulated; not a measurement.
{"formula": "Cu2CoSnS4", "space_group": "I-42m", "property": "a calculation that gave no result", "of": "the optical frequencies, with the atoms that move in each", "method": {"name": "lattice dynamics at Γ, starting from the crystal as relaxed in vdW-DF2", "program": "VASP 6.6.1", "in_general": "The harmonic frequencies at the zone centre of the primitive cell are calculated in the ground state's own method and magnetic order, for a metal or an insulator. They leave out the longitudinal shift, anharmonicity and the rest of the zone, so they can't show that a crystal is stable. Against 15 or more crystals' measurements, r²SCAN's and HSE06's highest frequency was typically 2 or 3% off, more if soft. Our DFT code gives the force constants, or VASP the forces on displaced atoms, from which our own scripts take them. The scripts impose the crystal's symmetry and the acoustic sum rule, and find the modes."}, "notes": ["Its times may leave out other runs that it had begun."], "structure": {"cell": {"a": 5.586, "c": 11.112}, "sites": [["Cu", "4d", 0, 0.5, 0.25], ["Co", "2a", 0, 0, 0], ["Sn", "2b", 0, 0, 0.5], ["S", "8i", 0.2323, 0.2323, 0.1301]], "relaxed_in": "vdW-DF2", "starting_structure": "a measured one from the Crystallography Open Database"}, "notes_on_the_results": {"notes": ["It was stopped before it finished."]}, "run_times": {"this_calculation": ["VASP, vdW-DF2 forces in one displaced cell for Γ phonons, 21 runs (16 atoms, 288 k-points, spin-polarised): 34 to 72 min each on 16 vCPUs, summing to 17 h.", "VASP, vdW-DF2 forces in one displaced cell for Γ phonons, unfinished (16 atoms, 288 k-points, spin-polarised): 4.0 h on 16 vCPUs (Intel Xeon).", "Together these used 329 vCPU-hours."]}}